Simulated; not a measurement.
{"formula": "SrCaSn2", "space_group": "P4/mmm", "property": "Mössbauer parameters", "of": {"nucleus": "119Sn"}, "method": {"name": "r²SCAN", "program": "dft", "known_error": "In our tests its isomer shifts missed 27 measured ones by 0.12 mm/s on average, and its splittings were typically a quarter off, and too large for tin(II)."}, "notes": ["The parameters are for atoms at rest. Velocities are for the γ ray of 23.87 keV. The splitting has the sign of eQVzz, for the excited level's tabulated quadrupole moment Q of −132 mb (Stone, IAEA, INDC(NDS)-0833, 2021).", "The isomer shift is against CaSnO₃ or SnO₂, from the density at the nucleus by a straight line that is fitted to the measured shifts of 27 sites. How well it ranks similar crystals hasn't been tested.", "Spin–orbit coupling is left out, which can move the gradients at and beside Sn. In our tests it moved some heavy elements' by next to nothing, and Bi's in Bi₂Se₃ by over half."], "values": {"sites": {"Sn": {"isomer_shift_mm_per_s": 2.23, "quadrupole_splitting_mm_per_s": 2.15, "Vzz_1e21_V_per_m2": -25.9, "asymmetry": 0.09, "Vzz_axis": "along c"}}}, "structure": {"cell": {"a": 5.056, "c": 4.682}, "sites": [["Sr", "1a", 0, 0, 0], ["Ca", "1c", 0.5, 0.5, 0], ["Sn", "2e", 0, 0.5, 0.5]], "relaxed_in": "r²SCAN", "starting_structure": "a calculated one from the Alexandria database"}, "ground_state": {"method": "r²SCAN", "program": "dft", "energy_above_hull_meV_per_atom": 112, "magnetic_order": "none"}, "notes_on_the_results": {"notes": ["By Löwdin's projections, Sn's valence shell holds 1.45 s and 2.90 p electrons, of which the p orbital along the axis of Vzz holds 1.20 electrons, and the two across it 0.85 each on average. These counts move charge from anions to cations, so they compare only between sites with like neighbours, and to about 0.03 electron. In our tests such counts followed large changes of a gradient, but not always those of about 10%. In a few test crystals an s electron was worth about +3.6 mm/s of shift, and a p electron −0.4.", "The remaining notes are on the crystal's structure and ground state.", "Another structure of this formula, one from Alexandria in space group Pmc2_1, lies 81 meV per atom below the crystal."]}, "run_times": {"this_property": ["r²SCAN single point with electric field gradients (4 atoms, 8,192 k-points): 18 s on 16 vCPUs (Intel Xeon).", "r²SCAN single point with electric field gradients (4 atoms, 3,072 k-points): 26 s on 4 vCPUs (Intel Xeon).", "r²SCAN single point (4 atoms, 1,764 k-points): 26 s on 4 vCPUs (Intel Xeon).", "Together these used 8.3 vCPU-minutes."]}}